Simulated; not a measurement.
{"formula": "Ti4ON", "space_group": "I4_1md", "property": "electric field gradients and quadrupole couplings", "method": {"name": "r²SCAN", "program": "dft", "known_error": "In our tests on 74 crystals, 83 quadrupole couplings of various elements lay typically 10% from the measured ones, and within 25% four times in five, though small ones can be far off."}, "notes": ["The gradients are for atoms at rest. Vzz is the tensor's principal value of largest size. A coupling is the size of eQVzz/h, for the isotope's tabulated quadrupole moment Q (Stone, IAEA, INDC(NDS)-0833, 2021). A site's number counts its element's sites in the structure's order."], "caution": "Some of these results are doubtful; see the notes after them.", "values": {"sites": {"Ti1": {"Vzz_1e21_V_per_m2": -3.22, "asymmetry": 0.51, "isotope": "49Ti", "quadrupole_coupling_size_MHz": 19.2, "highest_NQR_line_MHz": 4.0}, "Ti2": {"Vzz_1e21_V_per_m2": -4.78, "asymmetry": 0.64, "isotope": "49Ti", "quadrupole_coupling_size_MHz": 28.6, "highest_NQR_line_MHz": 5.86}, "O": {"Vzz_1e21_V_per_m2": 0.71, "asymmetry": 0.26, "isotope": "17O", "quadrupole_coupling_size_MHz": 0.442, "highest_NQR_line_MHz": 0.131}, "N": {"Vzz_1e21_V_per_m2": 0.26, "asymmetry": 0.22, "Vzz_axis": "along c", "isotope": "14N", "quadrupole_coupling_size_MHz": 0.127, "highest_NQR_line_MHz": 0.102}}}, "structure": {"cell": {"a": 6.984, "c": 6.018}, "sites": [["Ti", "8b", 0, 0.2054, 0], ["Ti", "8b", 0, 0.2056, 0.4945], ["O", "4a", 0, 0, 0.7482], ["N", "4a", 0, 0, 0.2459]], "relaxed_in": "r²SCAN", "starting_structure": "a calculated one from the Alexandria database"}, "ground_state": {"method": "r²SCAN", "program": "dft", "energy_above_hull_meV_per_atom": 23, "magnetic_order": "none"}, "notes_on_the_results": {"notes": ["By Löwdin's projections, N's p orbital along the axis of Vzz holds 1.42 electrons, and the two across it 1.42 each on average. These counts move charge from anions to cations, so they compare only between sites with like neighbours, and to about 0.03 electron. In our tests an imbalance of under 0.2 electron followed the gradient poorly.", "At Ti1, Ti2 and O, a coarser mesh of k-points may change the gradient by up to a quarter, or by 0.04 × 10²¹ V/m² where it is small."]}, "run_times": {"this_property": ["r²SCAN single point with electric field gradients (12 atoms, 11×11×11 k-mesh): 14 s on 16 vCPUs (AMD EPYC).", "r²SCAN single point with electric field gradients (12 atoms, 576 k-points): 25 s on 4 vCPUs (Intel Xeon).", "r²SCAN single point (12 atoms, 576 k-points): 30 s on 4 vCPUs (AMD EPYC).", "Together these used 7.4 vCPU-minutes."]}}